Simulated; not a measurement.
{"title": "First ligand exchange, on hydroxylated monoclinic HfO₂(-111), with 2.3 terminal OH and 2.3 bridging OH per nm²: Hf(OtBu)₄ binds at O–H and loses OtBu as tBuOH", "sort": "first ligand exchange", "process": "Steps of this sort occur in a precursor's half-cycle of atomic layer deposition. These molecules and this surface are one of many combinations that were calculated for comparison, and need not be a working process.", "equation": "O–H* + Hf(OtBu)₄ → O–Hf(OtBu)₃* + tBuOH", "notation": "A star marks what is bound to the surface. OtBu is tert-butoxo.", "surface": "hydroxylated monoclinic HfO₂(-111), with 2.3 terminal OH and 2.3 bridging OH per nm²", "molecules": ["Hf(OtBu)₄, tetrakis(tert-butoxo)hafnium", "tBuOH, tert-butanol"], "series": [{"series": "on several surfaces: Hf(OtBu)₄ binds at X–H and loses OtBu as tBuOH", "what_changes": "the surface", "here": "hydroxylated monoclinic HfO₂(-111), with 2.3 terminal OH and 2.3 bridging OH per nm²"}, {"series": "on hydroxylated monoclinic HfO₂(-111), with 2.3 terminal OH and 2.3 bridging OH per nm²: M(OtBu)₄ binds at O–H and loses OtBu as tBuOH", "what_changes": "the central atom M", "here": "Hf"}, {"series": "on hydroxylated monoclinic HfO₂(-111), with 2.3 terminal OH and 2.3 bridging OH per nm²: HfL₄ binds at O–H and loses L as HL", "what_changes": "the ligand L", "here": "OtBu"}, {"series": "on hydroxylated monoclinic HfO₂(-111), with 2.3 terminal OH and 2.3 bridging OH per nm²: Hf(OtBu)₄ loses one OtBu after another, the first as it arrives from the gas", "what_changes": "the number of ligands already lost", "here": 0}], "method": {"slab": "The slab was cut from the bulk crystal, with 3 trilayers, of which the lowest is held. Water was split on it, at places that were sought with the learned potential PET-MAD and ranked in r²SCAN+rVV10. Its back has the same ending, which is held too. The cell has r²SCAN+rVV10's own lattice constants. A terminal OH can lean over to bridge two Hf at almost no change of energy, so an adsorbate can move it. On the like face of ZrO₂ every OH is bridging. For this record DFT relaxed all but the 45 held atoms of the slab's 126 (Hf₃₆H₁₂O₇₈), in a periodic cell of 11.87 by 12.09 Å at 114° (1.31 nm²) that is 32.5 Å high.", "dft": "Plane-wave PAW DFT in our DFT code, with a cutoff of 540 eV (around which the plane waves fade out), the Γ point alone, Gaussian smearing of 0.01 eV and a dipole correction. Each gas is one molecule in a box, at the same cutoff. Structures were converged on r²SCAN+rVV10's own forces, to 0.03 eV/Å unless a doubt says otherwise, by our optimiser, in which a learned potential only chooses the next point. Each energy is then a single point with a search for lower electronic states, magnetic ones included. The values in HSE06-D3(BJ), rev-vdW-DF2, RPBE and ωB97M-V are such single points on r²SCAN+rVV10's structures, and not those methods' own minima or saddles. RPBE has no dispersion term, so can put a state that dispersion binds, as it does a large adsorbed molecule, far too high.", "search": "Paths were searched with the potential PET-MAD (PET-MAD-S 1.6, learned from r²SCAN without spin), with D3(BJ) added. From 26 choices of reacting atoms it relaxed 216 poses with the bonds half made, tried to climb from 32 of them to saddles, and drove the bonds from 20 other starts, and found 27 paths, repeats included. The choices were of these sorts: at an OH bonded to one Hf, with that group's own hydrogen; at an OH bonded to two Hf, with that group's own hydrogen; at an OH bonded to two Hf, with the proton of a neighbour, an OH bonded to one Hf; at an OH bonded to one Hf, with the proton of a neighbour, an OH bonded to two Hf; at an O atom bonded to three Hf, with the proton of a neighbour, an OH bonded to two Hf; at an O atom bonded to three Hf, with the proton of a neighbour, an OH bonded to one Hf; at an OH bonded to one Hf, with that group's own hydrogen, from a start that also touches an O atom bonded to three Hf; at an OH bonded to two Hf, with that group's own hydrogen, from a start that also touches an OH bonded to one Hf; and 2 more. A second learned potential made 192 further searches for saddles and relaxed 200 poses of the adsorbed gas. 7 of the lowest paths were then tried in DFT. The record gives one that runs downhill from the gas if there is one, and otherwise the lowest, preferring those without side reactions. Each saddle has a negative curvature in DFT, and was followed down on both sides. A lower path, or another reaction altogether, may exist. Any barrier between the gas and the path's start wasn't searched for in DFT.", "zero_point_terms": "They are harmonic, from the vibrations of 13 atoms at and around the reacting bonds, with all the others held. Each is for r²SCAN+rVV10's own states, and needn't suit a method whose value is between others. None is given for a value whose free molecule isn't wholly among those atoms.", "warnings": "The optimiser's points go through the program's interface for dynamics, which can warn of a trajectory's energy whenever the search jumps to an unrelated structure. A real change of electronic state at a given structure shows against its single point, and is then listed as a doubt."}, "known_errors": ["This sort of step missed our check against measurements. Against 4 measured apparent activation energies, of silanes with silica's OH and of water with Al–CH₃, with zero-point terms added, r²SCAN+rVV10 was off by 0.27 eV on average (31% of their mean size), and too low in 2. On the same structures the error was 0.26 eV (30%) in HSE06-D3(BJ), 0.28 eV (33%) in rev-vdW-DF2, 0.48 eV (56%) in RPBE. Of 5 differences over 0.3 eV between those cases, r²SCAN+rVV10 had the right sign in 3, and was off by 0.45 eV (55%) on average. One reference was measured in supercritical CO₂, and one is our slope through two measured rates. No barrier of a metal precursor, or on a nitride, was checked. As a rough test of energies, one molecule's ligand exchanges in r²SCAN+rVV10 released this share of a whole cycle's measured heat, which includes the film's condensation: 72% for Al₂O₃.", "In 97 random steps of this kind, searched with one potential, a second search with twice the tries found a path more than 0.1 eV lower, or one with no barrier, in 16, where barriers averaged 0.9 eV. Three slower ones hadn't ended, and neither search can find a mechanism that wasn't among its routes.", "On our structures, mostly of non-metals, VASP's single points repeated 133 of r²SCAN+rVV10's barriers to 0.008 eV on average (1% of their mean size), and 159 reaction energies to 0.012 eV (1%). A finer k-mesh moved such values by under 0.01 eV on average (under 1%), and by 0.17 eV at most.", "Energies are electronic ones, extrapolated to no smearing, with no zero-point, thermal or entropy terms and no spin–orbit coupling. They hold for this slab and coverage, and the slab's size wasn't varied for this case."], "doubts": ["Some of these results are doubtful; see the notes after them."], "reacting_bonds": {"site_and_mechanism": "at an OH bonded to one Hf, with the proton of a neighbour, an OH bonded to two Hf", "bonds_to_form": ["H118–O132", "Hf127–O121"], "bonds_to_break": ["O115–H118"], "bonds_free_to_break_or_stay": ["Hf127–O132"]}, "outcome": "One saddle was found on the path. The path's largest rise is from the path's start to the products apart.", "values": [{"quantity": "barrier", "definition": "The energy of the saddle less that of the path's start.", "eV": {"r²SCAN+rVV10": 1.03, "HSE06-D3(BJ)": 0.96, "rev-vdW-DF2": 0.78, "RPBE": 0.21, "ωB97M-V": 1.17}, "agreement": "The slab's 4 methods with dispersion span 0.39 eV, or 38% of r²SCAN+rVV10's value.", "zero_point_term_to_add_eV": {"r²SCAN+rVV10": -0.12}}, {"quantity": "saddle's energy from the gas", "definition": "The energy of the saddle less that of the reactants apart. It's negative where the saddle lies below the gas's level.", "eV": {"r²SCAN+rVV10": -2.42, "HSE06-D3(BJ)": -2.48, "rev-vdW-DF2": -1.74, "RPBE": 1.99, "ωB97M-V": -2.59}, "agreement": "The slab's 4 methods with dispersion agree on the sign, and span 0.85 eV, or 35% of r²SCAN+rVV10's value. RPBE, without dispersion, has the opposite sign to r²SCAN+rVV10."}, {"quantity": "reverse barrier", "definition": "The energy of the saddle less that of the path's end.", "eV": {"r²SCAN+rVV10": 0.16, "HSE06-D3(BJ)": 0.15, "rev-vdW-DF2": 0.14, "RPBE": 0.23, "ωB97M-V": 0.21}, "agreement": "The slab's 4 methods with dispersion span 0.07 eV, or 44% of r²SCAN+rVV10's value.", "zero_point_term_to_add_eV": {"r²SCAN+rVV10": -0.14}}, {"quantity": "largest rise", "definition": "Each method's own largest rise from one state to a later one, between the reactants and the products, among the states that it calculated. In r²SCAN+rVV10 it's from the path's start to the products apart.", "eV": {"r²SCAN+rVV10": 1.32, "HSE06-D3(BJ)": 1.21, "rev-vdW-DF2": 0.89, "RPBE": 1.99, "ωB97M-V": 1.54}, "agreement": "The slab's 4 methods with dispersion span 0.65 eV, or 49% of r²SCAN+rVV10's value."}, {"quantity": "adsorption energy", "definition": "The energy of the path's start less that of the reactants apart. It's negative where the gas binds, before it reacts. Only places near the reacting sites were searched.", "eV": {"r²SCAN+rVV10": -3.45, "HSE06-D3(BJ)": -3.44, "rev-vdW-DF2": -2.52, "RPBE": 1.78, "ωB97M-V": -3.76}, "agreement": "The slab's 4 methods with dispersion agree on the sign, and span 1.24 eV, or 36% of r²SCAN+rVV10's value. RPBE, without dispersion, has the opposite sign to r²SCAN+rVV10."}, {"quantity": "reaction energy", "definition": "The energy of the products apart less that of the reactants apart. It's negative where the step releases energy. The surface after was relaxed from this path's end, and may not be in its lowest form.", "eV": {"r²SCAN+rVV10": -2.13, "HSE06-D3(BJ)": -2.23, "rev-vdW-DF2": -1.62, "RPBE": 0.72, "ωB97M-V": -2.22}, "agreement": "The slab's 4 methods with dispersion agree on the sign, and span 0.61 eV, or 29% of r²SCAN+rVV10's value. RPBE, without dispersion, has the opposite sign to r²SCAN+rVV10."}, {"quantity": "reaction energy to the lowest product found", "definition": "The same equation's energy, to the lowest product of a separate search over sites and conformers, which a learned potential proposed and DFT relaxed. No path to that product was calculated. This case's series take this value. Its route or site, before it relaxed: at an OH bonded to one Hf, with that group's own hydrogen. In it O121 is bonded to Hf127 and Hf97; Hf127 is bonded to O121, O174, O146, O160 and O109.", "eV": {"r²SCAN+rVV10": -2.49, "HSE06-D3(BJ)": -2.56, "rev-vdW-DF2": -1.85, "RPBE": 0.71, "ωB97M-V": -2.67}, "agreement": "The slab's 4 methods with dispersion agree on the sign, and span 0.82 eV, or 33% of r²SCAN+rVV10's value. RPBE, without dispersion, has the opposite sign to r²SCAN+rVV10."}, {"quantity": "reaction energy before anything leaves", "definition": "The energy of the path's end less that of the reactants apart.", "eV": {"r²SCAN+rVV10": -2.58, "HSE06-D3(BJ)": -2.64, "rev-vdW-DF2": -1.88, "RPBE": 1.76, "ωB97M-V": -2.8}, "agreement": "The slab's 4 methods with dispersion agree on the sign, and span 0.92 eV, or 36% of r²SCAN+rVV10's value. RPBE, without dispersion, has the opposite sign to r²SCAN+rVV10."}, {"quantity": "desorption energy of what leaves", "definition": "The energy of the products apart less that of the path's end. It includes the surface's relaxation afterwards, and no barrier to it was searched for.", "eV": {"r²SCAN+rVV10": 0.45, "HSE06-D3(BJ)": 0.41, "rev-vdW-DF2": 0.26, "RPBE": -1.04, "ωB97M-V": 0.58}, "agreement": "The slab's 4 methods with dispersion agree on the sign, and span 0.32 eV, or 71% of r²SCAN+rVV10's value. RPBE, without dispersion, has the opposite sign to r²SCAN+rVV10."}], "rate_constants": {"about": "log₁₀ of rates in s⁻¹ over one saddle at one site, by harmonic transition-state theory. Each takes its method's energies, and r²SCAN+rVV10's quantum vibrations of the atoms that the zero-point terms cover, with those under 50 cm⁻¹ raised to that. The spread is that of the methods with dispersion. It isn't the whole error, since tunnelling, other paths, anharmonic motion and the other atoms' entropy are left out. None is given where a barrier is too low for the theory, or from a molecule that the method binds by under 3kT. They haven't been checked against measurements, and aren't rates of growth or etching.", "tables": [{"of": "From the path's start over the saddle. The molecule can desorb instead, so this doesn't rank gases by how readily they react. The products lie above this saddle, so the whole step can be far slower.", "rates": [{"celsius": 100, "log10_per_second": {"r²SCAN+rVV10": 0.5, "HSE06-D3(BJ)": 1.5, "rev-vdW-DF2": 3.9, "RPBE": null, "ωB97M-V": -1.4}, "spread_in_decades": 5.3}, {"celsius": 200, "log10_per_second": {"r²SCAN+rVV10": 3.2, "HSE06-D3(BJ)": 3.9, "rev-vdW-DF2": 5.8, "RPBE": null, "ωB97M-V": 1.6}, "spread_in_decades": 4.2}, {"celsius": 300, "log10_per_second": {"r²SCAN+rVV10": 4.9, "HSE06-D3(BJ)": 5.5, "rev-vdW-DF2": 7.0, "RPBE": null, "ωB97M-V": 3.6}, "spread_in_decades": 3.4}, {"celsius": 400, "log10_per_second": {"r²SCAN+rVV10": 6.1, "HSE06-D3(BJ)": 6.6, "rev-vdW-DF2": 7.9, "RPBE": null, "ωB97M-V": 5.0}, "spread_in_decades": 2.9}]}, {"of": "Backwards from the path's end over the saddle. The molecule can desorb instead, so this doesn't rank gases by how readily they react.", "rates": [{"celsius": 100, "log10_per_second": {"r²SCAN+rVV10": null, "HSE06-D3(BJ)": null, "rev-vdW-DF2": null, "RPBE": null, "ωB97M-V": 11.7}}, {"celsius": 200, "log10_per_second": {"r²SCAN+rVV10": null, "HSE06-D3(BJ)": null, "rev-vdW-DF2": null, "RPBE": null, "ωB97M-V": 12.0}}, {"celsius": 300, "log10_per_second": {"r²SCAN+rVV10": null, "HSE06-D3(BJ)": null, "rev-vdW-DF2": null, "RPBE": null, "ωB97M-V": 12.1}}]}]}, "notes": ["The first path began above the adsorbed complex, and had its top at -2.28 eV from the reactants apart in r²SCAN+rVV10. So the potential also drove the step's bonds from that complex, and DFT tried the lowest of those paths. This record gives the second path. The first's last energy is -1.92 eV."], "states": {"about": "All of these are r²SCAN+rVV10's, unless a key names another method. An atom's number is its place in the cell, and a bonded neighbour is any atom within about 1.3 times the sum of the covalent radii, which at a saddle can be a mere contact. Energies count from the surface before the step, with any arriving gas far away. An imaginary wavenumber is from DFT's curvature along a direction that the optimiser's model gave, so its size is a lower limit. Stiff vibrations are the harmonic ones above 1300 cm⁻¹, of the atoms around the reacting bonds alone. A slab's gap and edges are those of the whole thin slab at its k-points, surface states and underside included, so they aren't the material's own. Where a molecule has no bound empty level, its LUMO is a state of its box. The dipole is the whole cell's, and is positive where its positive end is on top.", "in_order": [{"state": "the surface before the step", "is": "a minimum", "lengths_Å": {"O115–H118": 0.99}, "stiff_vibrations_per_cm": [3172, 3841], "bonded_neighbours_Å": {"O115": "H118 0.99, Hf108 2.12, Hf92 2.17", "H118": "O115 0.99", "O121": "H124 0.96, Hf97 2.03"}, "bader_charges_e": {"O115": -1.32, "H118": 0.63, "O121": -1.25}, "gap_eV": {"r²SCAN+rVV10": 4.86, "HSE06-D3(BJ)": 5.98}, "band_edges_from_the_vacuum_eV": {"r²SCAN+rVV10": {"highest_filled": -7.01, "lowest_empty": -2.15}, "HSE06-D3(BJ)": {"highest_filled": -7.74, "lowest_empty": -1.76}}, "dipole_e_Å": 0.01}, {"state": "the arriving gas", "is": "a molecule of HfC₁₆H₃₆O₄", "lengths_Å": {"Hf127–O132": 1.92}, "bonded_neighbours_Å": {"Hf127": "O132 1.92, O160 1.92, O174 1.92, O146 1.92", "O132": "C129 1.41, Hf127 1.92"}, "bader_charges_e": {"Hf127": 2.64, "O132": -1.27}, "homo_lumo_gap_eV": {"r²SCAN+rVV10": 5.77, "HSE06-D3(BJ)": 6.29}}, {"state": "the path's start", "is": "a minimum", "energy_eV": -3.45, "lengths_Å": {"H118–O132": 3.37, "Hf127–O121": 2.24, "O115–H118": 0.97, "Hf127–O132": 2.11}, "stiff_vibrations_per_cm": [3730, 3842], "bonded_neighbours_Å": {"O115": "H118 0.97, Hf108 2.16, Hf92 2.20", "H118": "O115 0.97", "O121": "H124 0.96, Hf97 2.12, Hf127 2.24", "Hf127": "O160 1.96, O146 2.00, O132 2.11, O174 2.15, O109 2.16, O121 2.24", "O132": "C129 1.47, Hf127 2.11, Hf100 2.30"}, "bader_charges_e": {"O115": -1.29, "H118": 0.58, "O121": -1.3, "Hf127": 2.72, "O132": -1.23, "sum over the atoms from the gas": 0.02}, "gap_eV": {"r²SCAN+rVV10": 4.57, "HSE06-D3(BJ)": 5.7}, "dipole_e_Å": 0.71, "other_bonds_since_the_reactants": "Hf100–O132, Hf107–O174 and O109–Hf127 formed"}, {"state": "the saddle", "is": "a saddle", "energy_eV": -2.42, "lengths_Å": {"H118–O132": 1.23, "Hf127–O121": 2.12, "O115–H118": 1.23, "Hf127–O132": 2.2}, "angles_deg": {"O115–H118–O132": 176, "Hf127–O132–H118": 125, "O132–Hf127–O121": 85}, "imaginary_wavenumber_per_cm": 840, "stiff_vibrations_per_cm": [1508, 3850], "bonded_neighbours_Å": {"O115": "H118 1.23, Hf92 2.09, Hf108 2.10", "H118": "O132 1.23, O115 1.23", "O121": "H124 0.96, Hf97 2.06, Hf127 2.12", "Hf127": "O146 1.96, O160 1.97, O121 2.12, O109 2.20, O132 2.20, O174 2.24", "O132": "H118 1.23, C129 1.47, Hf127 2.20"}, "bader_charges_e": {"O115": -1.33, "H118": 0.63, "O121": -1.29, "Hf127": 2.73, "O132": -1.21}, "gap_eV": {"r²SCAN+rVV10": 4.56, "HSE06-D3(BJ)": 5.7}, "dipole_e_Å": 0.53, "other_bonds_since_the_reactants": "Hf107–O174 and O109–Hf127 formed"}, {"state": "the path's end", "is": "a minimum", "energy_eV": -2.58, "lengths_Å": {"H118–O132": 1.0, "Hf127–O121": 2.13, "O115–H118": 1.83, "Hf127–O132": 2.3}, "stiff_vibrations_per_cm": [1464, 3145, 3850], "bonded_neighbours_Å": {"O115": "Hf92 2.02, Hf108 2.03", "H118": "O132 1.00", "O121": "H124 0.96, Hf97 2.07, Hf127 2.13", "Hf127": "O146 1.96, O160 1.97, O121 2.13, O174 2.14, O109 2.16, O132 2.30", "O132": "H118 1.00, C129 1.49, Hf127 2.30"}, "bader_charges_e": {"O115": -1.31, "H118": 0.64, "O121": -1.29, "Hf127": 2.73, "O132": -1.21}, "gap_eV": {"r²SCAN+rVV10": 4.84, "HSE06-D3(BJ)": 5.9}, "dipole_e_Å": 0.74, "other_bonds_since_the_reactants": "Hf107–O174 and O109–Hf127 formed"}, {"state": "the surface after the step", "is": "a minimum", "lengths_Å": {"Hf127–O121": 2.01}, "stiff_vibrations_per_cm": [1959], "bonded_neighbours_Å": {"O115": "Hf108 2.03, Hf92 2.07", "O121": "H124 1.06, Hf127 2.01, Hf97 2.13", "Hf127": "O146 1.92, O160 1.94, O121 2.01, O174 2.10, O109 2.15"}, "bader_charges_e": {"O115": -1.31, "O121": -1.34, "Hf127": 2.64}, "gap_eV": {"r²SCAN+rVV10": 4.83, "HSE06-D3(BJ)": 5.95}, "band_edges_from_the_vacuum_eV": {"r²SCAN+rVV10": {"highest_filled": -6.13, "lowest_empty": -1.3}, "HSE06-D3(BJ)": {"highest_filled": -6.87, "lowest_empty": -0.92}}, "dipole_e_Å": 0.65, "other_bonds_since_the_reactants": "Hf106–O122, Hf107–O174 and O109–Hf127 formed"}, {"state": "the leaving gas", "is": "a molecule of C₄H₁₀O", "lengths_Å": {"H118–O132": 0.96}, "stiff_vibrations_per_cm": [1331, 3796], "bonded_neighbours_Å": {"H118": "O132 0.96", "O132": "H118 0.96, C129 1.44"}, "bader_charges_e": {"H118": 0.55, "O132": -1.11}, "homo_lumo_gap_eV": {"r²SCAN+rVV10": 6.23, "HSE06-D3(BJ)": 6.82}}]}, "structures": {"about": "Positions in Å of the reacting groups and the atoms that hold them, with the vacuum along +z. The slab is periodic in its plane, so two bonded atoms may be printed a cell apart. The minima and saddles are r²SCAN+rVV10's.", "the path's start": "Hf92 7.75 5.37 14.42; Hf97 8.30 9.33 14.82; Hf100 10.77 6.82 15.01; Hf107 11.30 10.97 15.21; Hf108 5.00 7.17 15.02; O109 10.42 8.94 15.63; O115 6.66 6.29 16.10; H118 7.21 6.95 16.55; O121 8.35 9.08 16.92; H124 7.58 9.27 17.48; Hf127 10.41 8.90 17.79; C128 10.72 4.43 17.85; C129 10.19 5.80 18.28; C130 8.69 5.73 18.47; C131 10.91 6.13 19.58; O132 10.50 6.85 17.29; H133 11.63 4.57 17.28; H134 9.94 3.84 17.35; H135 10.99 3.83 18.72; H136 8.28 6.71 18.72; H137 8.45 5.05 19.29; H138 8.21 5.36 17.57; H139 11.98 6.02 19.45; H140 10.59 5.43 20.36; H141 10.69 7.14 19.93; C142 14.24 7.45 18.54; C143 13.56 8.71 19.07; C144 13.28 8.59 20.57; C145 14.51 9.88 18.83; O146 12.32 8.89 18.37; H147 13.62 6.56 18.65; H148 14.45 7.57 17.47; H149 15.19 7.28 19.06; H150 12.80 9.50 20.93; H151 12.62 7.75 20.78; H152 14.21 8.45 21.12; H153 14.07 10.84 19.08; H154 14.84 9.92 17.79; H155 15.40 9.76 19.45; C156 8.51 7.79 21.39; C157 8.44 9.04 20.51; C158 7.04 9.16 19.89; C159 8.70 10.25 21.41; O160 9.41 8.97 19.48; H161 8.30 6.88 20.82; H162 7.78 7.86 22.20; H163 9.51 7.70 21.83; H164 6.96 10.08 19.30; H165 6.82 8.30 19.26; H166 6.28 9.20 20.67; H167 7.96 10.29 22.20; H168 9.69 10.17 21.86; H169 8.65 11.19 20.85; C170 11.29 11.55 19.65; C171 10.71 12.05 18.33; C172 11.56 13.26 17.93; C173 9.25 12.43 18.49; O174 10.76 10.97 17.33; H175 10.86 10.61 19.97; H176 11.09 12.30 20.43; H177 12.37 11.43 19.57; H178 12.51 12.94 17.50; H179 11.78 13.84 18.83; H180 11.02 13.92 17.26; H181 9.14 13.21 19.25; H182 8.85 12.80 17.55; H183 8.66 11.57 18.79", "the saddle": "Hf92 7.74 5.41 14.49; Hf97 8.25 9.32 14.71; Hf100 10.79 6.84 14.82; Hf107 11.28 10.93 15.31; Hf108 5.09 7.15 15.10; O109 10.17 8.70 15.79; O115 6.81 6.43 16.06; H118 7.61 6.78 16.93; O121 8.09 9.73 16.73; H124 7.40 10.26 17.13; Hf127 9.64 8.88 17.91; C128 9.33 4.84 18.39; C129 8.38 5.96 18.80; C130 6.95 5.43 18.88; C131 8.79 6.48 20.17; O132 8.43 7.05 17.81; H133 10.31 5.25 18.14; H134 8.94 4.28 17.55; H135 9.46 4.14 19.23; H136 6.26 6.22 19.19; H137 6.91 4.63 19.63; H138 6.61 5.03 17.92; H139 9.81 6.86 20.15; H140 8.74 5.67 20.89; H141 8.14 7.28 20.50; C142 12.41 6.08 19.46; C143 12.35 7.61 19.48; C144 12.26 8.07 20.93; C145 13.61 8.15 18.81; O146 11.22 8.07 18.74; H147 11.56 5.65 19.99; H148 12.43 5.71 18.43; H149 13.32 5.75 19.95; H150 12.32 9.16 21.02; H151 11.32 7.75 21.38; H152 13.07 7.63 21.51; H153 13.63 9.24 18.81; H154 13.68 7.78 17.79; H155 14.51 7.81 19.35; C156 6.53 9.07 20.63; C157 7.39 10.17 20.02; C158 6.50 10.94 19.03; C159 7.87 11.09 21.15; O160 8.53 9.61 19.37; H161 6.27 8.32 19.87; H162 5.60 9.50 21.01; H163 7.04 8.58 21.46; H164 7.03 11.69 18.45; H165 5.98 10.24 18.36; H166 5.71 11.47 19.58; H167 7.03 11.44 21.73; H168 8.54 10.52 21.81; H169 8.42 11.95 20.77; C170 11.31 11.18 19.76; C171 10.97 11.83 18.42; C172 12.16 12.69 18.05; C173 9.73 12.69 18.54; O174 10.74 10.77 17.43; H175 10.54 10.48 20.09; H176 11.41 11.95 20.52; H177 12.26 10.65 19.67; H178 13.03 12.10 17.75; H179 12.44 13.30 18.91; H180 11.92 13.38 17.24; H181 9.86 13.43 19.34; H182 9.53 13.21 17.61; H183 8.87 12.08 18.78", "the path's end": "Hf92 7.71 5.43 14.53; Hf97 8.25 9.32 14.74; Hf100 10.80 6.84 14.81; Hf107 11.30 10.93 15.28; Hf108 5.11 7.13 15.10; O109 10.25 8.76 15.80; O115 6.74 6.36 16.03; H118 8.04 6.79 17.25; O121 8.08 9.45 16.80; H124 7.30 9.77 17.25; Hf127 9.83 8.98 17.91; C128 9.71 4.74 18.43; C129 8.73 5.81 18.89; C130 7.31 5.27 18.96; C131 9.14 6.36 20.25; O132 8.74 6.95 17.94; H133 10.64 5.19 18.10; H134 9.27 4.14 17.63; H135 9.93 4.07 19.27; H136 6.63 5.98 19.42; H137 7.31 4.35 19.56; H138 6.93 5.04 17.96; H139 10.14 6.80 20.19; H140 9.16 5.55 20.97; H141 8.45 7.12 20.58; C142 12.69 6.24 19.47; C143 12.57 7.76 19.49; C144 12.43 8.24 20.94; C145 13.82 8.35 18.85; O146 11.43 8.18 18.74; H147 11.88 5.76 20.02; H148 12.71 5.87 18.45; H149 13.63 5.95 19.95; H150 12.48 9.32 21.03; H151 11.49 7.90 21.37; H152 13.24 7.81 21.54; H153 13.78 9.45 18.81; H154 13.94 7.96 17.84; H155 14.71 8.09 19.42; C156 6.74 8.91 20.66; C157 7.54 10.07 20.07; C158 6.60 10.82 19.11; C159 7.99 10.99 21.21; O160 8.70 9.58 19.40; H161 6.54 8.17 19.89; H162 5.79 9.28 21.05; H163 7.28 8.44 21.48; H164 7.12 11.53 18.46; H165 6.03 10.12 18.50; H166 5.86 11.39 19.68; H167 7.13 11.29 21.82; H168 8.70 10.45 21.85; H169 8.48 11.89 20.84; C170 11.38 11.30 19.75; C171 10.99 11.93 18.42; C172 12.15 12.81 18.01; C173 9.72 12.76 18.55; O174 10.76 10.84 17.44; H175 10.64 10.58 20.10; H176 11.46 12.08 20.51; H177 12.35 10.81 19.66; H178 13.01 12.23 17.67; H179 12.46 13.41 18.86; H180 11.86 13.51 17.21; H181 9.87 13.54 19.30; H182 9.47 13.22 17.60; H183 8.89 12.13 18.86"}, "notes_on_the_results": {"doubts": ["In the saddle the molecule comes within 2.8 Å of its periodic image, so the values are those of a crowded layer."]}, "run_times": ["search for the step's paths with the learned potential PET-MAD and D3(BJ) (183 atoms): 12,613 s on 16 vCPUs (AMD EPYC).", "first guesses at the step's saddles with the learned potential PET-MAD and D3(BJ) (183 atoms): 648 s on 16 vCPUs (Intel Xeon).", "searches for saddles and their ends with a learned potential, and not DFT, 3 runs (183 atoms): 44 to 329 s each on one shared H100.", "turning groups about their bonds, with no energies: 4 s on 4 vCPUs (Intel Xeon).", "relaxations with a learned potential, and not DFT, 2 runs (168 to 183 atoms): 37 to 86 s each on one shared H100.", "checks of the proposed structures with the learned potential PET-MAD and D3(BJ), 2 runs (183 atoms): 153 to 593 s each on 8 vCPUs (AMD EPYC, Intel Xeon).", "r²SCAN+rVV10 relaxation in our DFT code, with the learned potential PET-MAD choosing the steps, 11 runs (126 to 183 atoms): 55 to 355 s each on 16 vCPUs (AMD EPYC, Intel Xeon).", "r²SCAN+rVV10 single point in our DFT code, with a search for lower electronic states, 17 runs (126 to 183 atoms): 132 to 527 s each on 16 vCPUs (AMD EPYC, Intel Xeon).", "r²SCAN+rVV10 relaxation of a molecule in our DFT code, with the learned potential PET-MAD choosing the steps (57 atoms): 217 s on 16 vCPUs (AMD EPYC).", "r²SCAN+rVV10 single point of a molecule in our DFT code, with a search for lower electronic states (57 atoms): 122 s on 16 vCPUs (AMD EPYC).", "r²SCAN+rVV10 search for saddles and their ends in our DFT code, with the learned potential PET-MAD choosing the steps, 2 runs (183 atoms): 1,003 to 2,224 s each on 16 vCPUs (AMD EPYC, Intel Xeon).", "search for the lowest product with the learned potential PET-MAD and D3(BJ) (183 atoms): 1,115 s on 16 vCPUs (AMD EPYC).", "relaxations with the learned potential PET-MAD and D3(BJ) (168 atoms): 244 s on 16 vCPUs (Intel Xeon).", "r²SCAN+rVV10 relaxation of a molecule in our DFT code, with the learned potential PET-MAD choosing the steps, 3 runs (15 atoms): 26 to 31 s each on 8 vCPUs (AMD EPYC).", "r²SCAN+rVV10 single point of a molecule in our DFT code, with a search for lower electronic states, 3 runs (15 atoms): 25 to 39 s each on 8 vCPUs (AMD EPYC).", "rev-vdW-DF2 single point in our DFT code, with a search for lower electronic states, 2 runs (126 to 168 atoms): 59 to 99 s each on 16 vCPUs (AMD EPYC).", "RPBE single point in our DFT code, with a search for lower electronic states, 2 runs (126 to 168 atoms): 46 to 97 s each on 16 vCPUs (AMD EPYC).", "HSE06-D3(BJ) single point in our DFT code, with a search for lower electronic states, 2 runs (126 to 168 atoms): 29 s each on one H200.", "ωB97M-V single point in our DFT code, with a search for lower electronic states, 2 runs (126 to 168 atoms): 56 to 61 s each on one H200.", "rev-vdW-DF2 single point of a molecule in our DFT code, with a search for lower electronic states (57 atoms): 53 s on 16 vCPUs (AMD EPYC).", "RPBE single point of a molecule in our DFT code, with a search for lower electronic states (57 atoms): 42 s on 16 vCPUs (AMD EPYC).", "HSE06-D3(BJ) single point of a molecule in our DFT code, with a search for lower electronic states (57 atoms): 18 s on one H200.", "ωB97M-V single point of a molecule in our DFT code, with a search for lower electronic states (57 atoms): 28 s on one H200.", "rev-vdW-DF2 single point of a molecule in our DFT code, with a search for lower electronic states (15 atoms): 30 s on 8 vCPUs (AMD EPYC).", "RPBE single point of a molecule in our DFT code, with a search for lower electronic states (15 atoms): 24 s on 8 vCPUs (Intel Xeon).", "HSE06-D3(BJ) single point of a molecule in our DFT code, with a search for lower electronic states (15 atoms): 58 s on 8 vCPUs (Intel Xeon).", "ωB97M-V single point of a molecule in our DFT code, with a search for lower electronic states (15 atoms): 88 s on 8 vCPUs (AMD EPYC).", "rev-vdW-DF2 single points on 4 structures in our DFT code, with a search for lower electronic states, 2 runs (183 atoms): 510 to 749 s each on 16 vCPUs (AMD EPYC).", "RPBE single points on 4 structures in our DFT code, with a search for lower electronic states, 2 runs (183 atoms): 423 to 465 s each on 16 vCPUs (AMD EPYC).", "HSE06-D3(BJ) single points on 4 structures in our DFT code, with a search for lower electronic states (183 atoms): 89 s on one H200.", "ωB97M-V single points on 4 structures in our DFT code, with a search for lower electronic states (183 atoms): 257 s on one H200.", "r²SCAN+rVV10 force constants by finite differences in our DFT code, 11 runs (57 to 183 atoms): 436 to 1,769 s each on 16 vCPUs (AMD EPYC, Intel Xeon).", "r²SCAN+rVV10 force constants by finite differences in our DFT code (15 atoms): 101 s on 8 vCPUs (AMD EPYC).", "search for paths from the adsorbed complex with the learned potential PET-MAD and D3(BJ) (183 atoms): 1,048 s on 8 vCPUs (AMD EPYC).", "r²SCAN+rVV10 search for a saddle in our DFT code, with the learned potential PET-MAD choosing the steps (183 atoms): 329 s on 16 vCPUs (Intel Xeon).", "HSE06-D3(BJ) single points on 4 structures in our DFT code, with a search for lower electronic states (183 atoms): 120 s on one H100.", "ωB97M-V single points on 4 structures in our DFT code, with a search for lower electronic states (183 atoms): 292 s on one H100."]}